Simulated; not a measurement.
{"film": "amorphous Ga–Zn oxide (Ga:Zn = 1:2)", "defect": "one H in an oxygen vacancy", "method": "Plane-wave PAW DFT in VASP 6.6.1, with the potentials In_d, Ga_d_GW, Zn, O and H, at 450 eV, in a periodic amorphous cell of about 72 metal atoms, made self-consistent at the one k-point (¼, ¼, ¼). Each run begins with a rough one in PBEsol, which in a charged cell gives a BRMIX warning, as it starts from neutral atoms. Every run is a single point at a structure that r²SCAN relaxed in our DFT code, in a cell that a learned potential had quenched. A defect's structure is a minimum from a search about one site. It needn't be the lowest there, nor its charge the stable one. The cell has one defect for about 100 O, and a uniform background cancels any charge. Its O are matched to the perfect film's by the least movement, which also names any vacant site, and a distance from the defect is from the nearest of that site and its H. r²SCAN and LAK are meta-GGAs, and HSE06 is a screened hybrid. A hyperfine coupling, as ESR or ENDOR sees it, is between the cell's one unpaired electron and a nucleus, with the atoms at rest, scalar relativity and no spin–orbit coupling. It has an isotropic (Fermi contact) part and a dipolar one, and its principal values include both. The core's polarisation is included for O, and left out for the metals. The nuclear g-factors are 5.586 for ¹H, −0.758 for ¹⁷O, 1.231 for ¹¹⁵In, 1.344 for ⁶⁹Ga and 0.350 for ⁶⁷Zn, from PySCF's table. An atom's spin is that within its own sphere, so the atoms' spins add up to less than one, and H's small sphere holds only about 37% of a neutral H atom's. The spread is the share of the atoms over which the spin lies, by the participation ratio of their spins' sizes. The pattern's standard deviation is that in field of all the ESR lines together, resolved splittings included, from the couplings of all the cell's In, Ga and H, taken as those isotopes, over all directions, at a g of 2 and in a much greater field. It isn't one line's width, and where one nucleus gives most of it, ESR may see separate lines. In, Ga and Zn count as bonded to O within 2.65, 2.35 and 2.5 Å, and to H within 2.45, 2.2 and 2.25, and H to O within 1.3.", "film's_making": "The film is modelled by 7 cubic, periodic and stoichiometric cells of 156 atoms, with no surface and no hydrogen of their own. A learned potential cooled each from a melt, at 30 K/ps from 1,900 to 700 K, at no pressure. Most compositions were cooled more slowly, but those like this one then tend to crystallise. 1 more of this film's cells was dropped for beginning to crystallise. r²SCAN relaxed the cells to zero pressure, though a cube keeps a shear stress of about 1 GPa, and aged them: it put a vacancy (neutral, and +2) or a proton at each O, or a hydride beside each metal atom, relaxed, undid that and relaxed again, and kept any form that was over 0.04 eV lower with no O–O or metal–metal bond. A wider search can still find lower ones. A sputtered or ALD film isn't made so, and its structure may differ.", "known_errors": "Such a form is almost never the stable one, and many sites have none. Of about 2,100, 99% lay over the mean of the two neighbouring charges in HSE06, and a neutral H atom by 1.7 to 3.2 eV. In eight small radicals in r²SCAN, each element's largest principal values were on average within 3% of those of PySCF with all electrons. In another, whose spin lies in a p orbital of O, r²SCAN's isotropic part there was 50% too large, and HSE06's 4%. At a Zn with spin in its d shell, the core's term that is left out can exceed the isotropic coupling. In six defects' cells in r²SCAN, four k-points moved the largest isotropic coupling by at most 3%, though in three the gap closed, so a larger cell, which wasn't tried, might not hold the electron so. LAK's and HSE06's values are at r²SCAN's structure, and would differ at their own. No second code has repeated a film.", "lab_check": "Against the largest principal values at ten nuclei, of interstitial Zn in ZnSe, H in CaF₂, muonium in MgO and the radicals ZnH, GaO and InO, HSE06's median miss was 5%, with eight within 30%, which passes our bars of 15% and three quarters. r²SCAN's was 5%, and LAK's 6%. But the only Ga and In among them, in GaO and InO, were 46 and 68% too small in HSE06, 30 and 44% in r²SCAN, and 10 and 12% in LAK. We found no measured coupling of a vacancy, or in a film.", "series": "Hyperfine couplings: single H atoms in oxygen vacancies in amorphous Ga–Zn oxide (Ga:Zn = 1:2)", "cell": {"name": "cell 3, site 113", "atoms_with_no_defect": "Ga24 Zn48 O84", "side_Å": 12.61, "film's_density_g/cm³": 5.14}, "charge": "0", "hydrogen_is": "H on metal", "metals_about_the_vacant_site_in_the_perfect_film": "GaZn3", "atoms_within_4_Å_of_the_defect_or_described_below,_by_their_numbers_in_this_cell,_xyz_in_Å": "the vacant site: 0.18 -0.47 0.27; H 155: 0.00 0.00 0.00; Ga 0: -0.25 1.24 -1.05; Zn 54: 0.29 -0.12 1.91; Zn 36: -0.97 -2.00 0.65; Zn 30: 1.80 -1.86 0.19; O 102: -1.26 1.09 2.13; O 91: 1.22 1.21 -2.15; O 129: -1.91 0.80 -1.87; O 82: -0.45 2.82 -0.15; O 134: 1.36 1.80 1.85; O 108: -1.79 -2.15 -1.11; O 138: 1.51 -2.37 -1.61; O 118: 3.19 -0.56 0.17; Ga 19: -0.33 2.58 1.68; Zn 63: 2.91 0.67 -1.25; O 125: -2.46 -1.54 1.85; Ga 12: -1.98 -0.96 -2.53; O 145: 0.59 -0.85 3.62; O 83: 2.23 -2.94 1.72; Zn 60: -0.08 -2.93 -2.41; Ga 22: -2.81 0.17 2.39; O 106: -0.47 -1.25 -3.57; O 139: -1.28 -3.91 1.23; Zn 25: 0.58 -3.98 1.90", "electrons": "one more than O²⁻, OH⁻, H⁻ and H₂ need", "energy_over_the_mean_of_the_two_neighbouring_charges'_forms_in_HSE06_in_dft,_which_is_positive_if_this_form_is_never_the_stable_one_eV": 0.9, "spin's_spread": {"r²SCAN": 0.077, "LAK": 0.073, "HSE06": 0.068}, "atom_with_the_most_spin_in_its_sphere": {"r²SCAN": "Zn 36", "LAK": "Zn 36", "HSE06": "Zn 36"}, "nuclei,_which_are_any_H_and_the_atoms_with_the_most_spin_or_contact_density": [{"nucleus": "¹H of atom 155", "neighbours_(and_how_many_O_each_metal_has)": "Ga at 1.65 Å (3 O), Zn at 1.94 Å (3 O); nearest O at 2.70 and 2.75 Å", "spin_in_s,_p_and_d": {"r²SCAN": "0.022 0.004 0.000", "LAK": "0.018 0.005 0.000", "HSE06": "0.021 0.005 0.000"}, "isotropic_coupling_MHz": {"r²SCAN": 88, "LAK": 70, "HSE06": 80}, "principal_values_MHz": {"r²SCAN": [79, 79, 107], "LAK": [60, 60, 91], "HSE06": [69, 70, 101]}}, {"nucleus": "⁶⁷Zn of atom 36", "neighbours": "O at 1.95, 1.97 and 2.02 Å; nearest metal Zn at 2.59 Å", "from_the_defect_Å": 1.95, "in_the_perfect_film": "O at 1.92, 1.93, 1.99 and 2.05 Å; nearest metal Zn at 2.78 Å", "moved_from_there_Å": 0.26, "spin_in_s,_p_and_d": {"r²SCAN": "0.067 0.056 0.001", "LAK": "0.072 0.063 -0.003", "HSE06": "0.072 0.059 0.002"}, "isotropic_coupling_MHz": {"r²SCAN": 307, "LAK": 315, "HSE06": 319}, "principal_values_MHz": {"r²SCAN": [296, 298, 326], "LAK": [303, 306, 336], "HSE06": [308, 310, 340]}}, {"nucleus": "⁶⁹Ga of atom 0", "neighbours": "O at 1.83, 1.84 and 1.90 Å; H at 1.65 Å; nearest metal Ga at 3.04 Å", "from_the_defect_Å": 1.65, "in_the_perfect_film": "O at 1.84, 1.84, 1.91 and 1.92 Å; nearest metal Ga at 3.09 Å", "moved_from_there_Å": 0.29, "spin_in_s,_p_and_d": {"r²SCAN": "0.030 0.043 0.007", "LAK": "0.032 0.044 0.006", "HSE06": "0.031 0.045 0.008"}, "isotropic_coupling_MHz": {"r²SCAN": 584, "LAK": 580, "HSE06": 586}, "principal_values_MHz": {"r²SCAN": [554, 555, 644], "LAK": [550, 551, 640], "HSE06": [556, 556, 648]}}, {"nucleus": "⁶⁷Zn of atom 54", "neighbours": "O at 1.88, 1.98 and 2.20 Å; H at 1.94 Å; nearest metal Zn at 2.59 Å", "from_the_defect_Å": 1.68, "in_the_perfect_film": "O at 1.84, 1.96, 1.97 and 2.17 Å; nearest metal Ga at 2.71 Å", "moved_from_there_Å": 0.29, "spin_in_s,_p_and_d": {"r²SCAN": "0.025 0.029 0.020", "LAK": "0.025 0.032 0.018", "HSE06": "0.028 0.032 0.018"}, "isotropic_coupling_MHz": {"r²SCAN": 113, "LAK": 109, "HSE06": 121}, "principal_values_MHz": {"r²SCAN": [104, 111, 125], "LAK": [99, 106, 121], "HSE06": [112, 118, 134]}}, {"nucleus": "⁶⁷Zn of atom 30", "neighbours": "O at 1.89, 1.91 and 1.92 Å; nearest metal Zn at 2.82 Å", "from_the_defect_Å": 2.14, "in_the_perfect_film": "O at 1.90, 1.91, 1.95 and 2.09 Å; nearest metal Zn at 2.95 Å", "moved_from_there_Å": 0.25, "spin_in_s,_p_and_d": {"r²SCAN": "0.015 0.027 0.019", "LAK": "0.014 0.029 0.017", "HSE06": "0.017 0.030 0.016"}, "isotropic_coupling_MHz": {"r²SCAN": 64.2, "LAK": 57.3, "HSE06": 69.9}, "principal_values_MHz": {"r²SCAN": [54.8, 60.5, 77.3], "LAK": [47.4, 52.9, 71.4], "HSE06": [60.8, 65.5, 83.5]}}, {"nucleus": "¹⁷O of atom 83", "neighbours_(and_how_many_O_each_metal_has)": "Zn at 1.92 Å (3 O), Zn at 1.93 Å (4 O), Zn at 1.95 Å (4 O), Zn at 2.08 Å (5 O)", "from_the_defect_Å": 3.52, "in_the_perfect_film": "Zn at 1.94 Å (4 O), Zn at 1.95 Å (4 O), Zn at 1.96 Å (4 O), Zn at 2.10 Å (5 O)", "moved_from_there_Å": 0.2, "spin_in_s,_p_and_d": {"r²SCAN": "0.006 0.048 0.000", "LAK": "0.006 0.050 0.000", "HSE06": "0.006 0.046 0.000"}, "isotropic_coupling_MHz": {"r²SCAN": -50.3, "LAK": -50.6, "HSE06": -50.9}, "principal_values_MHz": {"r²SCAN": [-40.7, -40.9, -69.2], "LAK": [-41.6, -41.6, -68.7], "HSE06": [-41.4, -41.8, -69.6]}}, {"nucleus": "¹⁷O of atom 139", "neighbours_(and_how_many_O_each_metal_has)": "Zn at 1.97 Å (4 O), Zn at 1.98 Å (4 O), Zn at 2.02 Å (3 O), Zn at 2.05 Å (4 O)", "from_the_defect_Å": 3.86, "in_the_perfect_film": "Zn at 1.96 Å (4 O), Zn at 2.00 Å (4 O), Zn at 2.05 Å (4 O), Zn at 2.06 Å (4 O)", "moved_from_there_Å": 0.09, "spin_in_s,_p_and_d": {"r²SCAN": "0.004 0.034 0.000", "LAK": "0.004 0.035 0.000", "HSE06": "0.004 0.033 0.000"}, "isotropic_coupling_MHz": {"r²SCAN": -32.9, "LAK": -32.7, "HSE06": -31.8}, "principal_values_MHz": {"r²SCAN": [-26.2, -26.3, -46.3], "LAK": [-26.2, -26.2, -45.6], "HSE06": [-25.1, -25.3, -45.1]}}], "ESR_pattern's_standard_deviation_mT": {"whole": {"r²SCAN": 23.6, "LAK": 23.4, "HSE06": 23.6}, "without_the_nucleus_that_adds_most": {"r²SCAN": 2.7, "LAK": 2.4, "HSE06": 2.4}}, "run_times": ["r²SCAN single point with spin, and hyperfine couplings, in VASP (156 atoms): 1,335 s on 16 vCPUs (AMD EPYC).", "LAK single point with spin, and hyperfine couplings, in VASP (156 atoms): 1,244 s on 16 vCPUs (AMD EPYC).", "HSE06 single point with spin, and hyperfine couplings, in VASP (156 atoms): 3,535 s on 32 vCPUs (AMD EPYC)."]}